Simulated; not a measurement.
{"formula": "HoCd", "space_group": "Pm-3m", "property": "optical response and colour of a metal", "method": {"name": "r²SCAN", "program": "our DFT code", "known_error": "In our tests on 21 metals, its reflectance near 633 nm missed the measured one by 4 percentage points in the median, but by 19 to 28 in copper, TiN and AuAl₂, and in an earlier test by 38 in VN."}, "notes": ["The spectrum is that of independent particles, without local fields or spin–orbit coupling. The free electrons' damping isn't calculated, but taken as 0.1 eV. The transitions between bands are smeared by 0.1 eV, and their lifetimes, which would smooth peaks and dips, are left out.", "A reflectance is a flat surface's at normal incidence, and the colour is that of its mirror reflection in daylight. They and ε are means over polarisations. The film is free-standing and has that mean ε, and the sunlight is AM1.5G. The sphere is far smaller than the wavelength, and a value for a range is a mean over photon energy.", "The 4f electrons of Ho are held in the core, so every transition from or to them is missing.", "The lowest plasmon is taken as the first energy at which ε₁ rises through zero with an ε₂ under 2, or under 5 if that zero is sharp. The strongest peak of energy loss can lie far higher. Over 8 eV ε₁ often grazes zero, so the plasmon can be many eV wide, and another zero could have counted. Its energy hasn't been tested against measurement.", "The remaining notes are on the crystal's structure and ground state.", "Ho is calculated as trivalent, with its 4f electrons held in the core, so their moment and levels are left out. Its PAW file is pslibrary's, regenerated with an added f projector that was set by agreement with VASP."], "structure": {"cell": {"a": 3.702}, "sites": [["Ho", "1a", 0, 0, 0], ["Cd", "1b", 0.5, 0.5, 0.5]], "relaxed_in": "r²SCAN", "starting_structure": "a calculated one from the Materials Project"}, "values": {"unscreened_plasma_energy_of_free_electrons_eV": 4.43, "lowest_plasmon_eV": 12.49, "interband_onset_eV": null, "reflectance_percent": {"450 nm": 48, "550 nm": 48, "633 nm": 51, "650 nm": 51}, "permittivity_at_633_nm": {"ε1": 0.19, "ε2": 17}, "interband_ε2": {"0.5 eV": 5.4, "0.75 eV": 6.0, "1 eV": 17, "1.25 eV": 22, "1.5 eV": 21, "2 eV": 16, "3 eV": 11, "5 eV": 3.8}, "colour_CIELAB": {"L*": 75, "a*": 2, "b*": 1, "C*": 2}, "sunlight_absorbed_by_an_opaque_piece_percent": 47, "daylight_through_a_10_nm_film_percent": 30, "absorption_of_a_small_sphere_in_water_um2_per_um3": {"400 to 700 nm": 18, "700 to 1350 nm": 6.3}, "mean_interband_ε2_from_800_to_2500_nm": 15}, "ground_state": {"method": "r²SCAN", "program": "our DFT code", "energy_above_hull_meV_per_atom": 0, "magnetic_order_without_4f_moments": "none"}, "notes_on_the_results": {"notes": ["The mean ε₁ first rises through zero at 0.85 eV, but with an ε₂ of 12 that is too damped to count as a plasmon. The lowest zero that is sharp, or has little loss, is the plasmon at 12.49 eV.", "Up to 8 eV, the mean ε₂ of the transitions between bands has local peaks of 23 at 1.3 eV, 13 at 3.5 eV and 7.8 at 6.5 eV. It is already over 1 at 0.3 eV, the lowest energy that is looked at, so no onset is given. A clear window, in which it stays under 1 just above the plasmon, is looked for only where the plasmon lies under 5 eV.", "Between 0.5 and 5 eV, a small sphere of it in water absorbs with its most prominent peak at 4.96 eV, where its cross-section for each volume is 123 μm² per μm³ and ε is −2.3 + 3.9i. The sphere's plasmon needs ε₁ near −3.5 and a small ε₂."]}, "run_times": {"this_property": ["Our DFT code, r²SCAN single point with independent-particle optics (2 atoms, 1,372 k-points, 20 empty bands): 17 s on 4 vCPUs (AMD EPYC)."]}}